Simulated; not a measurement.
{"formula": "SrAs2", "space_group": "Pnma", "property": "plasma frequency and Fermi velocity", "method": {"name": "r²SCAN+rVV10", "program": "The DFT code and BoltzTraP2 26.3.1", "known_error": "In our tests on 28 metals, its plasma frequencies missed the measured ones by 13% in the median and were mostly too high, most of all in the magnets Fe and FeSn, at 1.7 and 2.6 times the measured."}, "notes": ["BoltzTraP2 interpolated the bands from 5646 irreducible k-points. The sums over the Fermi surface are at 300 K, without spin–orbit coupling. The plasma frequency is Drude's, unscreened. All electrons are taken to have one mean free path λ, which isn't calculated. Correlations that make electrons heavier are left out."], "caution": "Some of these results are doubtful; see the notes after them.", "structure": {"cell": {"a": 7.14, "b": 3.842, "c": 11.178}, "sites": [["Sr", "4c", 0.1885, 0.25, 0.124], ["As", "4c", 0.1404, 0.25, 0.4129], ["As", "4c", 0.1672, 0.25, 0.835]], "relaxed_in": "r²SCAN+rVV10", "starting_structure": "a calculated one from the Alexandria database"}, "values": {"plasma_frequency_eV": 1.16, "rms_fermi_velocity_1e5_m_per_s": 3.47, "resistivity_times_mean_free_path_1e-16_ohm_m2": 140, "lowest_plasma_frequency_eV": 0.51, "highest_plasma_frequency_eV": 1.73, "resistivity_times_mean_free_path_along_best_axis_1e-16_ohm_m2": 69.5, "resistivity_times_mean_free_path_along_worst_axis_1e-16_ohm_m2": 579}, "ground_state": {"method": "r²SCAN+rVV10", "program": "dft", "energy_above_hull_meV_per_atom": 26, "magnetic_order": "none"}, "notes_on_the_results": {"notes": ["The plasma frequency is 1.73 eV along b, 0.88 along a and 0.51 along c, with a root mean square of 1.16. On their own k-mesh, these sums have 0.11 states per eV and atom at the Fermi level.", "The resistivity times λ is 69.5 × 10⁻¹⁶ Ω m² along b, 190 along a and 579 along c, with a harmonic mean of 140.", "In this method it has few carriers, whose number rests on a slight overlap of the bands, so these figures are only rough."]}, "run_times": {"this_property": ["r²SCAN+rVV10 single point with band energies, 14 runs (12 atoms, 150 k-points): from 9 s (bands at 54 k-points) to 82 s (bands at 1,882 k-points) on 16 vCPUs, summing to 8.2 min.", "BoltzTraP2, band interpolation and Boltzmann transport, 5 runs (12 atoms, 4 bands): from 2 s (54 irreducible k-points) to 22 s (2,106 irreducible k-points) on 4 vCPUs (Intel Xeon), summing to 33 s.", "BoltzTraP2, band interpolation and Boltzmann transport (12 atoms, 4 bands, 5,646 irreducible k-points): 2.4 min on 32 vCPUs (AMD EPYC).", "Together these used 3.5 vCPU-hours."]}}